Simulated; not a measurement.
{"formula": "Nd3MnAlS7", "space_group": "P6_3", "property": "lattice thermal conductivity", "of": {"temperature_K": 600}, "method": {"name": "the phonons' Boltzmann equation with three-phonon, four-phonon and isotope scattering but none by spins, and wave-like tunnelling between branches, on forces from r²SCAN", "program": "Our DFT code, phono3py 4.13 and FourPhonon 1.3, with our own scripts for the force constants", "known_error": "In our test of r²SCAN near 300 K on 7 crystals with such strongly damped phonons, it was typically a factor of 1.4 from the measured value, and mostly too low. None of those was a metal or a magnet, or held hydrogen."}, "notes": ["The crystal is taken as perfectly ordered, and any mixing of its elements on one kind of site, as in a solid solution, would usually lower the conductivity, and greatly if their masses differ widely.", "The conductivity is a mean over directions, for the perfect lattice as it is at 0 K, whether or not that survives to this temperature.", "The force constants were fitted to the forces in 58 randomly displaced supercells, with Born charges found by perturbation theory in our DFT code with PBEsol+U, on the crystal as relaxed in that, with a U of 3.9 eV on Mn.", "The forces are those of the antiferromagnetic state that was calculated, at 0 K. Heat that the spins carry is left out, and so is their scattering of phonons. That scattering would lower the lattice's part, above all where the spins are disordered. In our test at 300 K, MnF₂, MnO and MnTe, and NiO and Fe₂O₃ with a U, came out at 0.7 to 1.4 times their measured conductivities, but Cr₂O₃ at 3.4 times.", "The strongest bonds set the cubic forces' share, which says little of a loosely held atom.", "The carriers' medians are weighted by the heat that each mode carries, and that of the free path needn't be the product of the other two. These medians follow whichever modes still carry the heat, so more scattering can raise them.", "Branches are counted from the lowest at each wavevector.", "The phonons' mesh has 225 wavevectors, and a listed mode's share of the heat is that of all its equivalent wavevectors together. The modes nearest Γ also stand for the longer waves that the mesh misses, so their shares, and those of the lowest frequencies, depend on the mesh.", "Tunnelling between branches is in the conductivity, and is left out of the shares of the heat and of the medians.", "The 4f levels of Nd, which scatter phonons and hold heat in a real crystal, are left out.", "An element's sites are numbered in the order in which the structure lists them.", "The heat capacity and the diffusivity too are the vibrations' alone.", "Wavevectors q are in the reciprocal axes of the conventional cell.", "Our tests of these vibrations against measurement had no crystal with a partly filled 4f shell in the core.", "The remaining notes are on the crystal's structure and ground state.", "Nd is calculated as trivalent, with its 4f electrons held in the core, so their moment and levels are left out. Its PAW file is pslibrary's, regenerated with an added f projector that was set by agreement with VASP.", "r²SCAN can choose the wrong magnetic order, or give one to a crystal that really has none."], "caution": "Some of these results are doubtful; see the notes after them.", "structure": {"cell": {"a": 10.009, "c": 6.146}, "sites": [["Nd", "6c", 0.1466, 0.3774, 0], ["Mn", "2a", 0, 0, 0.3016], ["Al", "2b", "1/3", "2/3", 0.4213], ["S", "2b", "1/3", "2/3", 0.783], ["S", "6c", 0.0951, 0.2373, 0.565], ["S", "6c", 0.0981, 0.5776, 0.2735]], "relaxed_in": "r²SCAN", "starting_structure": "a calculated one from the Materials Project"}, "values": {"conductivity_W_per_m_K": 1.0, "conductivity_by_axis_W_per_m_K": {"a": 0.93, "b": 0.93, "c": 1.3}, "isotopically_pure_conductivity_W_per_m_K": 1.1, "conductivity_in_100_nm_grains_W_per_m_K": 0.87, "conductivity_by_axis_within_one_100_nm_grain_W_per_m_K": {"a": 0.78, "b": 0.78, "c": 1.1}, "frequency_below_which_heat_is_carried_in_100_nm_grains_cm-1": {"50%": 39, "90%": 102}, "percent_of_heat_by_the_lowest_three_branches_in_100_nm_grains": 76, "lattice_thermal_diffusivity_mm2_per_s": 0.58, "isochoric_heat_capacity_MJ_per_m3_K": 1.82, "heat_carriers": {"median_free_path_nm": 25, "median_speed_km_per_s": 2.5, "median_lifetime_ps": 6.9, "percent_of_heat_capacity_that_carries_half_the_heat": 0.38}, "frequency_below_which_heat_is_carried_cm-1": {"50%": 36, "90%": 77}, "percent_of_heat_by_frequency_cm-1": {"0 to 40": 61, "40 to 60": 22, "60 to 80": 8, "80 to 100": 2, "100 to 120": 1, "120 to 140": 2, "140 to 160": 1, "over 160": 4}, "percent_of_heat_by_branch": {"1": 30, "2": 25, "3": 27, "4": 3, "5": 2, "6": 1, "7 to 72": 12}, "modes_that_carry_the_most_heat": [{"branch": 3, "at": "q = (1/5, 0, 1/9)", "equivalent_wavevectors": 12, "frequency_cm-1": 47, "speed_km_per_s": 4.1, "lifetime_ps": 6.2, "percent_of_heat": 9.0}, {"branch": 3, "at": "q = (1/5, 0, 0)", "equivalent_wavevectors": 6, "frequency_cm-1": 36, "speed_km_per_s": 4.1, "lifetime_ps": 10, "percent_of_heat": 8.9}, {"branch": 1, "at": "q = (1/5, 0, 1/9)", "equivalent_wavevectors": 12, "frequency_cm-1": 22, "speed_km_per_s": 2.2, "lifetime_ps": 15, "percent_of_heat": 6.4}, {"branch": 3, "at": "q = (0, 0, 1/9)", "equivalent_wavevectors": 2, "frequency_cm-1": 26, "speed_km_per_s": 4.2, "lifetime_ps": 25, "percent_of_heat": 6.3}, {"branch": 1, "at": "q = (1/5, 0, 0)", "equivalent_wavevectors": 6, "frequency_cm-1": 21, "speed_km_per_s": 2.6, "lifetime_ps": 17, "percent_of_heat": 6.3}, {"branch": 2, "at": "q = (1/5, 0, 1/9)", "equivalent_wavevectors": 12, "frequency_cm-1": 27, "speed_km_per_s": 2.6, "lifetime_ps": 10, "percent_of_heat": 6.0}, {"branch": 2, "at": "q = (1/5, 0, 0)", "equivalent_wavevectors": 6, "frequency_cm-1": 22, "speed_km_per_s": 2.8, "lifetime_ps": 14, "percent_of_heat": 5.8}, {"branch": 1, "at": "q = (1/5, 0, 2/9)", "equivalent_wavevectors": 12, "frequency_cm-1": 34, "speed_km_per_s": 2.5, "lifetime_ps": 8.4, "percent_of_heat": 3.4}], "heat_capacity_weighted_anharmonic_linewidth_percent_of_frequency": 5.3, "cubic_forces_at_classical_thermal_displacements_percent_of_harmonic": 25, "four_phonon_percent_of_heat_carrying_phonons_scattering": 8, "tunnelling_percent_of_conductivity": 27}, "ground_state": {"method": "r²SCAN", "program": "our DFT code", "energy_above_hull_meV_per_atom": 0, "magnetic_order_without_4f_moments": "antiferromagnetic"}, "notes_on_the_results": {"notes": ["The conductivity would be 7% higher without four-phonon scattering, and unchanged in the relaxation-time approximation.", "Our own correction for the longest sound waves, which phono3py's mesh samples poorly, gives 15% of the conductivity.", "The grains' walls are taken to scatter every phonon. The conductivity in grains includes 0.29 W/(m K) of tunnelling, which was calculated again with the walls' scattering added to the modes' widths. The values by axis within one grain include tunnelling.", "Tunnelling isn't calculated again for the mean values without four-phonon scattering and with one isotope of each element, but is held at 0.28 W/(m K).", "By the fitted force constants, the lowest optical mode at Γ is 52 cm⁻¹, moving the atoms mostly perpendicular to c, with 84% of its kinetic energy on Nd and 14% on S; and the lowest mode of the waves that double the cell, at M, is 43 cm⁻¹, moving the atoms mostly perpendicular to c, with 77% of its kinetic energy on Nd and 20% on S (11% on S3). A mode can be low because its atoms are heavy, so these shares needn't show which atom is held most loosely.", "At 600 K its phonons are strongly damped. Heat then also shifts their frequencies, which is left out, and can change the value by a third or more.", "A separate calculation of its harmonic spectrum, by frozen waves, found no imaginary mode at its own wavevectors.", "The remaining notes are on the crystal's structure and ground state.", "Without a U, the gap in r²SCAN of a compound with moments on an open d shell can be several times too narrow."]}, "run_times": {"this_property": ["Drawing of randomly displaced supercells: 2 s on 4 vCPUs (AMD EPYC).", "Our DFT code, r²SCAN single point, 62 runs (spin-polarised): from 20 s (72 atoms, 3 k-points) to 3.1 min (120 atoms, 12 k-points) on 16 vCPUs (AMD EPYC), summing to 48 min.", "Our DFT code, PBEsol+U single point (24 atoms, 36 k-points, spin-polarised): 78 s on 4 vCPUs (Intel Xeon).", "Our DFT code, PBEsol+U single point (24 atoms, 96 k-points, spin-polarised): 30 s on 16 vCPUs (AMD EPYC).", "Our DFT code, PBEsol+U relaxation (24 atoms, 36 k-points, spin-polarised, 9 steps): 2.4 min on 16 vCPUs (AMD EPYC).", "Our DFT code, PBEsol+U single point with band energies, 3 runs (24 atoms, 96 k-points, spin-polarised): from 79 s (bands at 60 k-points) to 2.1 min (bands at 120 k-points) on 16 vCPUs (AMD EPYC), summing to 5.3 min.", "Our DFT code, PBEsol+U DFPT permittivity and Born charges with their ground state (24 atoms, 45 k-points, 288-point k-mesh for the field's response in a reduced basis, spin-polarised): 6.3 min on 32 vCPUs (Intel Xeon).", "phono3py and FourPhonon, phonon Boltzmann transport with three-phonon scattering and randomly sampled four-phonon processes, after a fit of force constants to given forces (24 atoms, 225 three-phonon q-points): 2.8 min on 16 vCPUs (AMD EPYC).", "Together these used 19 vCPU-hours."]}}